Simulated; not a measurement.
{"formula": "NpMoO4", "space_group": "Cmmm", "property": "magnetic ground state among collinear orders", "method": {"name": "r²SCAN+U (U = 1 eV on Np and 2.7 eV on Mo)", "program": "dft", "known_error": "Our tests don't give its error for the magnetic order of a compound of Np or Pu, and it can choose the wrong order, or give one to a crystal that really has none."}, "notes": ["The moments are spins alone, and a site's is that within a sphere whose radius is about 0.4 of its atom's shortest bond. That holds only a third to three quarters of a 4d or 5d ion's spin.", "A label such as O1 counts that element's sites, in the structure's order.", "The values with spin–orbit coupling rest on a further run, with no atom moved and the spins started along c. All the others leave it out. A small change in an actinide's spin doesn't show that the coupling matters little.", "The moments on neptunium are the spins alone, without the orbital moment, which opposes the spin and is usually as large or larger. The real moments on neptunium, and their order, may be quite different, or they may vanish.", "The gap in r²SCAN+U may be too narrow, but a U on Mo or W can also open a gap in a crystal that is really a metal."], "caution": "Some of these results are doubtful; see the notes after them.", "values": {"magnetic_order": "ferromagnetic", "kind_of_order_is_decided_in_this_method": true, "net_moment_μB_per_formula_unit": 5.0, "magnetisation_T": 0.73, "site_moments_μB": {"Np": 2.02, "Mo": 1.67, "O1": -0.07, "O2": -0.04}, "with_spin_orbit": {"sizes_of_spin_moments_μB": {"Np": 1.88, "Mo": 1.68}, "net_spin_moment_μB_per_formula_unit": 4.88}, "without_it_on_the_same_k_points": {"sizes_of_spin_moments_μB": {"Np": 2.02, "Mo": 1.67}, "net_spin_moment_μB_per_formula_unit": 5.0}, "list_of_orders": [{"order": "parallel spins", "energy_meV_per_magnetic_atom": 0}, {"order": "spins opposed in none of the Np–Np pairs at 3.45 Å, none of the Mo–Np pairs at 3.80 Å and half at 3.84 Å", "energy_meV_per_magnetic_atom": 16.2}, {"order": "spins opposed in none of the Np–Np pairs at 3.45 Å, half of the Mo–Np pairs at 3.80 Å and none at 3.84 Å", "energy_meV_per_magnetic_atom": 25}, {"order": "spins opposed in all of the Np–Np pairs at 3.45 Å, half of the Mo–Np pairs at 3.80 Å and half at 3.84 Å", "energy_meV_per_magnetic_atom": 60}, {"order": "Mo opposed to Np (spins opposed in none of the Np–Np pairs at 3.45 Å, all of the Mo–Np pairs at 3.80 Å and all at 3.84 Å)", "energy_meV_per_magnetic_atom": 91}]}, "structure": {"cell": {"a": 6.765, "b": 6.865, "c": 3.446}, "sites": [["Np", "2a", 0, 0, 0], ["Mo", "2c", 0.5, 0, 0.5], ["O", "4g", 0.3097, 0, 0], ["O", "4j", 0, 0.1959, 0.5]], "relaxed_in": "r²SCAN+U (U = 1 eV on Np and 2.7 eV on Mo)", "starting_structure": "a calculated one from the Alexandria database"}, "ground_state": {"method": "r²SCAN+U", "program": "dft", "energy_above_hull_meV_per_atom": 171}, "notes_on_the_results": {"notes": ["By their coarse meshes of k-points, the list's energies can be several meV off.", "This is the lowest state found from 14 collinear starts. The list's distances and energies, per Np or Mo atom, are from rougher runs with fewer k-points, on the structure relaxed from parallel spins. With the two compared states relaxed and with the full k-points, the best other state of short period (spins opposed in none of the Np–Np pairs at 3.45 Å, none of Mo–Np at 3.80 Å and all at 3.84 Å) lies 26 meV per Np or Mo atom higher. An order that turns over less often, as with two layers up and two down, or unevenly, as with one spin in four, lies closer to parallel spins, at +15.2 meV per Np or Mo atom with the full k-points, but isn't counted as the best other state. The list leaves out further states, from +28 up.", "An order of the f orbitals shifts atoms by up to 0.09 Å, which is averaged out in the structure that is given.", "The electrons with a U may settle in several states, and this is the lowest that a search found in this cell. The orbitals with a U have less symmetry than the starting structure, and the atoms were free to follow. A run that starts from free atoms' orbitals, with high parallel spins, ends instead in another insulating state. That lies 8 meV per atom above the lowest state that a search of the orbitals finds, with both on a starting guess that a learned potential had relaxed and DFT hadn't.", "A U works against bonds between atoms of Mo or W, and favours moments in their place. In our tests the U stretched the Mo–Mo pairs of four halides 0.6 to 0.7 Å beyond their measured lengths, which r²SCAN alone missed by 0.2 to 0.3. It stretched two other crystals' by 0.2, and left several as they were. In this crystal, atoms of Mo or W have moments, and their polyhedra share edges or faces. Not all such neighbours really bond. But if these do, their moments, their couplings and the gap may be false, and a form with shorter bonds may be more stable. An oxide may also seem much more stable than it is: of 36 with such moments, the U lowered the energy above the hull in 28, and by over 100 meV per atom in 11."]}}